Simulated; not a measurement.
{"formula": "Cu2HfCl6", "space_group": "C2/c", "property": "Bader charges", "method": {"name": "r²SCAN+rVV10, with Bader's analysis of the density", "program": "our DFT code", "known_error": "In our tests on over 100 crystals, our DFT code's and VASP's mean charges of an element differed by 0.01 e in the median, and by about 0.3 e at most, in perchlorates, where our DFT code's match a calculation with all the electrons."}, "notes": ["Sites are numbered by element in the order of the structure's list, and are given only where an element's atoms differ by 0.05 e or more.", "A Bader charge is not an oxidation state: in a salt it's usually smaller, and in an alloy it also counts how the atoms share the space.", "Our own script averages the atoms' charges, and gives any maximum of the density on a bond between two like atoms of a non-metal or metalloid to those atoms.", "The values leave out spin–orbit coupling.", "The remaining notes are on the crystal's structure and ground state.", "r²SCAN binds monovalent Cu in halides too weakly against divalent Cu and the metal, by 0.3 to 0.5 eV for each Cu atom in our tests against measurement. So it makes the real CuCl, CuBr and CuI unstable, and halides with less Cu too stable.", "r²SCAN+rVV10 puts Cu's and Ag's filled d levels too high, so such a compound's gap is typically 1 to 2 eV too narrow, and can close."], "caution": "The crystal's structure or ground state is in some doubt; see the notes after the results.", "values": {"mean_charges_e": {"Cu": 0.55, "Hf": 2.45, "Cl": -0.59}, "charges_of_unlike_sites_e": {"Cl1": -0.66, "Cl2": -0.58, "Cl3": -0.54}, "mean_basin_volumes_Å3": {"Cu": 17.5, "Hf": 11.8, "Cl": 29.1}}, "structure": {"cell": {"a": 12.229, "b": 12.001, "c": 6.089, "beta": 97.63}, "sites": [["Cu", "8f", 0.1027, 0.0001, 0.3504], ["Hf", "4e", 0, 0.3981, 0.25], ["Cl", "8f", 0.1142, 0.4349, 0.6094], ["Cl", "8f", 0.122, 0.2752, 0.1202], ["Cl", "8f", 0.1235, 0.1221, 0.6056]], "relaxed_in": "r²SCAN+rVV10", "starting_structure": "a calculated one from the Alexandria database"}, "ground_state": {"method": "r²SCAN+rVV10", "program": "our DFT code", "energy_above_hull_meV_per_atom": 61, "magnetic_order": "none"}, "notes_on_the_results": {"notes": ["The remaining notes are on the crystal's structure and ground state.", "The crystal's relaxation moved far from the starting structure."]}, "run_times": {"this_property": ["Our DFT code, r²SCAN+rVV10 single point with Bader charges (18 atoms, 90 k-points): 19 s on 16 vCPUs (Intel Xeon)."]}}